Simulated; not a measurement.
{"formula": "RhSb2", "space_group": "P2_1/c", "property": "surface energy and work function", "of": {"face": "(1 0 0)", "termination": "Sb, with Rh at 0.72 Å beneath it as cut"}, "method": {"name": "r²SCAN on a slab", "program": "dft", "known_error": "In our r²SCAN tests, work functions were 0.2 eV too low on average and up to 0.7 (37 faces of 16 crystals), and five elements' mean surface energies within 21% of measurement; compounds' are untested."}, "notes": ["The surface stress is rough: in our test on one face of a metal, it went from 0.8 to 1.9 N/m with the mesh and the thickness.", "The cut breaks 9.0 Rh–Sb (2.68 Å) bonds per nm², for the two new faces together.", "The slab is bare and stoichiometric. A learned potential (PET-OMat) chose its cut and starting positions, from which r²SCAN relaxed it. A reconstruction may have been missed, and no other thickness was tried.", "The values leave out spin–orbit coupling."], "caution": "The crystal's structure or ground state is in some doubt; see the notes after the results.", "values": {"surface_energy_J_per_m2": 0.92, "work_function_eV": 4.77, "tensile_surface_stress_averaged_over_directions_N_per_m": 0.3, "outer_atoms_move_out_from_slab_middle_A": {"Sb": -0.13}}, "structure": {"cell": {"a": 6.661, "b": 6.606, "c": 6.738, "beta": 116.21}, "sites": [["Rh", "4e", 0.2288, -0.0001, 0.2133], ["Sb", "4e", 0.1552, 0.1378, 0.8252], ["Sb", "4e", 0.349, 0.6357, 0.1274]], "relaxed_in": "r²SCAN", "starting_structure": "a measured one from the Crystallography Open Database", "slab": {"atoms": 24, "thickness_A": 12.0, "surface_cell": {"a": 6.61, "b": 6.74, "gamma": 90.0}}}, "ground_state": {"method": "r²SCAN", "program": "dft", "energy_above_hull_meV_per_atom": 0, "magnetic_order": "none"}, "notes_on_the_results": {"notes": ["The remaining notes are on the crystal's structure and ground state.", "In r²SCAN, a gap as narrow as this crystal's is often half the real one, or less."]}, "run_times": {"this_property": ["The learned potential PET-OMat, first guess at the structure, which DFT may not use (12 atoms): 7 s on 4 vCPUs (Intel Xeon).", "The learned potential PET-OMat, screening and relaxations of candidate slabs, 3 runs (at most 128 atoms): from 52 s (1 face) to 4.0 min (14 faces) on 16 vCPUs (AMD EPYC), summing to 5.7 min.", "r²SCAN relaxation in a fixed cell, 3 runs (24 atoms, 36 k-points, cell with vacuum): from 39 s to 55 s (both of those: 6 steps) on 16 vCPUs (AMD EPYC), summing to 2.2 min.", "r²SCAN single point, 6 runs: from 23 s (12 atoms, 891 k-points) to 59 s (24 atoms, 81 k-points, cell with vacuum) on 16 vCPUs (AMD EPYC), summing to 3.9 min.", "Together these used 3.2 vCPU-hours.", "These runs were for 3 cuts of its faces together."]}}